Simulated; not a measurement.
{"formula": "CaSe", "space_group": "Fm-3m", "property": "the electronic and static permittivities, Born charges and optical vibrations at Γ", "method": {"name": "the dielectric response, starting from the crystal as relaxed in HSEsol", "program": "our DFT code", "run_in": "HSEsol", "as_run": ["Our DFT code calculated the response to a field and the vibrations at Γ by perturbation theory in HSEsol, for the relaxed crystal."], "by_quantity": ["birefringence: HSEsol, of the electrons alone, at long wavelengths; in size", "refractive index: HSEsol, of the electrons alone, at long wavelengths"], "in_general": "Perturbation theory gives the electronic permittivity and, except in most magnets, the Born charges. Where it can't take the ground state's functional, another stands in. Harmonic vibrations give the ions' part. Against measurements, r²SCAN's electronic permittivity was typically 5% off (HSE06's 2%), at worst 31% high or 66% low, and the top frequency 3%. Across 120 crystals, r²SCAN's static permittivity was typically 4% off below 20, and 21% above. Our DFT code gives the electrons' response and force constants. A repeat uses VASP. Our own scripts take slopes where runs give only forces or Berry phases, impose symmetry and sum rules, find the modes, and apply Gonze and Lee's formulas."}, "notes": ["Our DFT code calculated the response to a field and the vibrations at Γ by perturbation theory in HSEsol, for the relaxed crystal."], "values": {"electronic_permittivity": 5.07, "static_permittivity": 10.7, "refractive_index": 2.252, "birefringence": 0, "lowest_optical_vibration_at_Γ_in_cm⁻¹": 185, "highest_vibration_at_Γ_without_the_longitudinal_shift_in_cm⁻¹": 185, "highest_vibration_at_Γ_with_the_longitudinal_shift_in_cm⁻¹": 269}, "structure": {"cell": {"a": 5.882}, "sites": [["Ca", "4a", 0, 0, 0], ["Se", "4b", 0.5, 0.5, 0.5]], "relaxed_in": "HSEsol", "starting_structure": "a measured one from the Crystallography Open Database"}, "notes_on_the_results": {"notes": ["Electronic permittivity ε∞, with the ions held: 5.07. Well below the gap and above the vibrations, the mean gives a refractive index of 2.252.", "Born charges in e, as means over directions: Ca +2.30, Se −2.30.", "Static permittivity, with the ions free and the cell held: 10.7. The ions' part comes from the vibration at 185 cm⁻¹, whose kinetic energy is 66% Ca and 34% Se.", "Optical vibrations at Γ, without the longitudinal shift, in cm⁻¹: 185* (×3). Those marked * are infrared-active. With the field that a long polar wave brings, the highest frequency in any direction is 269 cm⁻¹."]}, "run_times": {"this_calculation": ["Our DFT code, HSEsol DFPT Γ-point phonons with their ground state (2 atoms, 6×6×6 k-mesh): 15 s on 16 vCPUs (Intel Xeon).", "Our DFT code, HSEsol single point (2 atoms, 4×4×4 k-mesh): 7 s on 16 vCPUs (Intel Xeon).", "Our DFT code, HSEsol DFPT permittivity and Born charges with their ground state (2 atoms, 4×4×4 k-mesh, 4×4×4 k-mesh for the field's response in a reduced basis, 3×3×3 k-mesh for the exact exchange in that response): 20 s on 16 vCPUs (Intel Xeon).", "Together these used 11 vCPU-minutes."]}}